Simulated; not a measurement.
{"formula": "La2NiRhSn4", "space_group": "Amm2", "property": "Mössbauer parameters", "of": {"nucleus": "119Sn"}, "method": {"name": "r²SCAN", "program": "our DFT code", "known_error": "In our tests its isomer shifts missed 27 measured ones by 0.12 mm/s on average, and its splittings were typically a quarter off, and too large for tin(II)."}, "notes": ["The parameters are for atoms at rest. Velocities are for the γ ray of 23.87 keV. The splitting has the sign of eQVzz, for the excited level's tabulated quadrupole moment Q of −132 mb (Stone, IAEA, INDC(NDS)-0833, 2021). A site's number counts its element's sites in the structure's order.", "The isomer shift is against CaSnO₃ or SnO₂, from the density at the nucleus by a straight line that is fitted to the measured shifts of 27 sites. How well it ranks similar crystals hasn't been tested.", "Spin–orbit coupling is left out, which can move the gradients at and beside Sn. In our tests it moved some heavy elements' by next to nothing, and Bi's in Bi₂Se₃ by over half."], "structure": {"cell": {"a": 4.587, "b": 4.556, "c": 18.557}, "sites": [["La", "2a", 0, 0, 0], ["La", "2b", 0.5, 0, 0.222], ["Ni", "2a", 0, 0, 0.7915], ["Rh", "2b", 0.5, 0, 0.4293], ["Sn", "2a", 0, 0, 0.3579], ["Sn", "2a", 0, 0, 0.6584], ["Sn", "2b", 0.5, 0, 0.5672], ["Sn", "2b", 0.5, 0, 0.8566]], "relaxed_in": "r²SCAN", "starting_structure": "a calculated one from the Open Quantum Materials Database"}, "values": {"sites": {"Sn1": {"isomer_shift_mm_per_s": 1.68, "quadrupole_splitting_mm_per_s": 0.97, "Vzz_1e21_V_per_m2": -11.3, "asymmetry": 0.49, "Vzz_axis": "along c"}, "Sn2": {"isomer_shift_mm_per_s": 1.92, "quadrupole_splitting_mm_per_s": -0.92, "Vzz_1e21_V_per_m2": 11.1, "asymmetry": 0.1, "Vzz_axis": "along a"}, "Sn3": {"isomer_shift_mm_per_s": 1.89, "quadrupole_splitting_mm_per_s": -0.85, "Vzz_1e21_V_per_m2": 10.3, "asymmetry": 0.04, "Vzz_axis": "along a"}, "Sn4": {"isomer_shift_mm_per_s": 1.67, "quadrupole_splitting_mm_per_s": 0.97, "Vzz_1e21_V_per_m2": -11.4, "asymmetry": 0.4, "Vzz_axis": "along c"}}, "mean_isomer_shift_mm_per_s": 1.79}, "ground_state": {"method": "r²SCAN", "program": "our DFT code", "energy_above_hull_meV_per_atom": 0, "magnetic_order": "none"}, "repeats": [{"of": "a Mössbauer calculation", "report": ["Mössbauer parameters of ¹¹⁹Sn, by VASP in r²SCAN, for the crystal at rest and without moments. Every atom is held where it was in our DFT code's calculation of the quadrupole splitting.", "Sn1: quadrupole splitting +0.95 mm/s, from Vzz = −11.0 along c and η = 0.50.", "Sn2: quadrupole splitting −0.88 mm/s, from Vzz = +10.6 along a and η = 0.08.", "Sn3: quadrupole splitting −0.82 mm/s, from Vzz = +9.83 along a and η = 0.07.", "Sn4: quadrupole splitting +0.95 mm/s, from Vzz = −11.1 along c and η = 0.42.", "Vzz is in 10²¹ V/m², and the splitting is for Q = −132 mb.", "Spin–orbit coupling is left out, which can move the gradients at and beside Sn.", "By ABINIT in r²SCAN, with every atom held where it was in our DFT code's calculation, the isomer shift of ¹¹⁹Sn is +1.68 mm/s at Sn1, +1.92 mm/s at Sn2, +1.89 mm/s at Sn3 and +1.67 mm/s at Sn4, with a mean of +1.79. ABINIT freezes the core electrons, so it has a straight-line calibration of its own, which misses 27 measured sites by 0.12 mm/s on average.", "ABINIT's shift is for our DFT code's structure, and comes from a line of its own, fitted to nearly the same measured crystals. The number of sites follows from the structure, which the repeat holds, so it isn't checked."]}], "notes_on_the_results": {"notes": ["By Löwdin's projections, Sn1's valence shell holds 1.35 s and 2.82 p electrons, of which the p orbital along the axis of Vzz holds 1.06 electrons, and the two across it 0.88 each on average; Sn2's valence shell holds 1.38 s and 2.92 p electrons, of which the p orbital along the axis of Vzz holds 0.86 electrons, and the two across it 1.03 each on average; Sn4's valence shell holds 1.35 s and 2.82 p electrons, of which the p orbital along the axis of Vzz holds 1.06 electrons, and the two across it 0.88 each on average. These counts move charge from anions to cations, so they compare only between sites with like neighbours, and to about 0.03 electron. In our tests an imbalance of under 0.2 electron followed the gradient poorly. In a few test crystals an s electron was worth about +3.6 mm/s of shift, and a p electron −0.4."]}, "run_times": {"this_property": ["Our DFT code, r²SCAN single point with electric field gradients, 2 runs (8 atoms): 26 s (1,050 k-points) and 50 s (1,944 k-points) on 16 vCPUs (AMD EPYC).", "Our DFT code, r²SCAN single point (8 atoms, 540 k-points): 98 s on 4 vCPUs (AMD EPYC).", "Together these used 27 vCPU-minutes."]}}